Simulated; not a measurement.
{"formula": "Ti(N3)Cl3", "space_group": "P-1", "property": "band gap under pressure", "method": {"name": "r²SCAN+rVV10, from cells of slightly less and more volume with the shape and atoms relaxed, at 0 K", "program": "dft", "known_error": "In our tests of r²SCAN on nine mostly stiff crystals without moments, the gap's dE/d ln V was on average 1.0 eV from the measured one and its dE/dP 7 meV per GPa, though a soft crystal's error per GPa can be many times that."}, "notes": ["Its molecules, chains or layers are only weakly bound to one another, so the modulus, and any slope per GPa, is rough.", "The remaining notes are on the crystal's structure and ground state.", "r²SCAN makes azides too stable beside N₂. So an azide can seem stable though the real one would release energy by giving off N₂.", "The gap in r²SCAN+rVV10 is typically 20 to 30% too narrow, by our tests."], "caution": "Some of these results are doubtful; see the notes after them.", "structure": {"cell": {"a": 5.783, "b": 6.569, "c": 7.461, "alpha": 87.66, "beta": 82.78, "gamma": 79.11}, "sites": [["Ti", "2i", 0.2184, 0.4309, 0.1362], ["N", "2i", 0.1102, 0.3852, 0.8783], ["N", "2i", 0.2136, 0.2529, 0.7697], ["N", "2i", 0.3107, 0.1323, 0.6702], ["Cl", "2i", 0.1189, 0.1445, 0.2554], ["Cl", "2i", 0.2617, 0.583, 0.3857], ["Cl", "2i", 0.3922, 0.7351, 0.9621]], "relaxed_in": "r²SCAN+rVV10", "starting_structure": "a measured one from the Crystallography Open Database"}, "values": {"gap_slope_with_pressure_meV_per_GPa": -46.0, "gap_slope_with_log_volume_eV": 0.54, "least_direct_gap_slope_with_log_volume_eV": 0.55, "hydrostatic_bulk_modulus_GPa": 11.8}, "ground_state": {"method": "r²SCAN+rVV10", "program": "dft", "energy_above_hull_meV_per_atom": 268, "band_gap_eV": 2.57, "magnetic_order": "none"}, "notes_on_the_results": {"notes": ["With 2% less and more volume (steps of 0.02 in ln V), and the shape and atoms relaxed, the pressure changes by +0.26 and −0.21 GPa, which is a bulk modulus of 11.8 GPa. Each 1% of volume changes a by 0.06%, b by 0.57% and c by 0.40%, and the angles too.", "The r²SCAN+rVV10 gap changes by −11 meV when squeezed and by +11 meV when stretched, so dE/d ln V is 0.54 eV and dE/dP is −46.0 meV per GPa.", "The least direct gap changes by −11 meV when squeezed and by +10 meV when stretched, so its dE/d ln V is 0.55 eV and its dE/dP is −46.6 meV per GPa.", "A slope of under 1 eV in the volume is within the method's error, so even its sign is unsure."]}, "run_times": {"this_property": ["r²SCAN+rVV10 relaxation in a fixed cell, 11 runs (14 atoms, 160 k-points): from 15 s (1 step) to 33 s (6 steps) on 16 vCPUs (AMD EPYC), summing to 4.7 min.", "r²SCAN+rVV10 single point with band energies, 3 runs (14 atoms, 40 k-points): from 9 s (bands at 97 k-points) to 11 s (bands at 71 k-points) on 16 vCPUs (AMD EPYC), summing to 29 s.", "Together these used 82 vCPU-minutes."]}}